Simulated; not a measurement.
{"formula": "Ti5TaSb2", "space_group": "P-4m2", "property": "relaxed structure and formation energy", "method": {"name": "r²SCAN", "program": "dft", "known_error": "On compounds other than oxides and halides in our tests, it missed measured formation enthalpies by 0.06 eV per atom and volumes by 1.6% on average. Its competing phases and elements may have used any of our builds. Put on one zero, their energies agreed within 0.13 meV per atom in nine of ten, but about one magnetic run in fifty ended in another state."}, "notes": ["A learned potential took the relaxation's first steps, and DFT finished it. No distortion of lower symmetry was looked for, except any that an order of spins or orbitals brings, so the crystal may be unstable against one.", "The values with spin–orbit coupling rest on a further run, with no atom moved and the spins started along c. All the others leave it out.", "The hull is built from a list of measured and predicted phases of these elements, in the same method. Most of those were relaxed by a learned potential and then loosely by DFT, which in a few left the potential's cell as it was.", "In our tests the cohesive energies of 22 transition metals missed by 0.4 eV per atom on average, and a compound carries its elements' errors in proportion.", "The states at the Fermi level are averaged over about 0.1 eV.", "A label such as Ti1 counts that element's sites, in the structure's order.", "The formation energy is relative to ω-Ti (lower in r²SCAN than its usual form), bcc Ta and rhombohedral Sb.", "Our list of phases has no other structure of this formula, so none was compared.", "r²SCAN can give a metal moments that are too large, or that the real one lacks, and can choose the wrong order."], "values": {"formation_energy_eV_per_atom": -0.389, "energy_above_hull_meV_per_atom": 41, "cohesive_energy_eV_per_atom": 4.95, "band_gap_eV": 0.0, "states_at_fermi_level_per_eV_per_atom": 0.62, "unenhanced_sommerfeld_coefficient_mJ_per_K2_per_mol_of_atoms": 1.45, "density_g_per_cm3": 7.7, "volume_Å3_per_atom": 17.9, "magnetic_order": "ferromagnetic", "kind_of_order_is_decided_in_this_method": true, "net_moment_μB_per_formula_unit": 4.36, "formation_energy_with_spin_orbit_eV_per_atom": -0.387, "band_gap_with_spin_orbit_eV": 0.0, "states_at_fermi_level_with_spin_orbit_per_eV_per_atom": 0.62, "dimensions_of_bonding": 3, "is_polar": false, "nearest_neighbours_Å": {"Ti–Ti": 2.58, "Ti–Ta": 2.62, "Ti–Sb": 2.9}, "neighbours": {"Ti1": "2 Ta at 2.62 Å (180° apart), 4 Sb at 2.90 Å and 8 Ti at 3.22 Å", "Ti2": "8 Ti (2 at 2.58 to 2.65 and 6 at 3.13 to 3.31 Å), 4 Sb (1 at 2.91 and 3 at 2.93 Å) and 2 Ta at 3.17 Å", "Ta": "10 Ti (2 at 2.62 and 8 at 3.17 Å, the nearest two 180° apart) and 4 Sb at 2.94 Å", "Sb": "10 Ti (2 at 2.90, 2 at 2.91 and 6 at 2.93 Å) and 2 Ta at 2.94 Å [icosahedron]"}, "lowest_mixture_of_other_formulas": [{"formula": "Ti3Sb", "space_group": "Pm-3n", "share_of_atoms": 0.5, "formation_energy_eV_per_atom": -0.444, "structure_is_from": "the Materials Project"}, {"formula": "Ti2Sb", "space_group": "Cmce", "share_of_atoms": 0.375, "formation_energy_eV_per_atom": -0.551, "structure_is_from": "our own calculations"}, {"formula": "Ta", "space_group": "P-42_1m", "share_of_atoms": 0.125, "formation_energy_eV_per_atom": -0.01, "lies_below_the_elements_reference": true, "structure_is_from": "the Materials Project"}], "energy_above_that_mixture_meV_per_atom": 41}, "structure": {"cell": {"a": 5.226, "c": 5.243}, "sites": [["Ti", "1a", 0, 0, 0], ["Ti", "4k", 0.2466, 0.5, 0.2608], ["Ta", "1d", 0, 0, 0.5], ["Sb", "2g", 0, 0.5, 0.7581]], "relaxed_in": "r²SCAN", "before_relaxation": {"source": "a calculated one from the Open Quantum Materials Database", "space_group": "P-4m2", "cell": {"a": 5.195, "c": 5.269}, "sites": [["Ti", "1a", 0, 0, 0], ["Ti", "4k", 0.247, 0.5, 0.2615], ["Ta", "1d", 0, 0, 0.5], ["Sb", "2g", 0, 0.5, 0.7614]]}}, "run_times": {"relaxation_and_ground_state": ["The learned potential PET-MAD, first guess at the structure, which DFT may not use (8 atoms): 13 s on 4 vCPUs (AMD EPYC).", "r²SCAN single point, 11 runs: from 9 s (8 atoms, 54 k-points, spin-polarised) to 61 s (16 atoms, 128 k-points, spin-polarised, light settings) on 4 vCPUs (AMD EPYC), summing to 5.2 min.", "r²SCAN single point, 7 runs (16 atoms, spin-polarised): from 16 s (5×5×5 k-mesh, light settings) to 57 s (128 k-points, light settings) on 16 vCPUs (AMD EPYC), summing to 3.4 min.", "r²SCAN relaxation, 5 runs (spin-polarised): from 16 s (8 atoms, 250 k-points, 5 steps) to 75 s (16 atoms, 300 k-points, 3 steps) on 16 vCPUs (AMD EPYC), summing to 4.3 min.", "r²SCAN single point with band energies (8 atoms, 600 k-points, bands at 168 k-points, spin-polarised): 23 s on 16 vCPUs (AMD EPYC).", "r²SCAN single point with density of states (8 atoms, 128 k-points, 1,024-point k-mesh for the density of states, spin-polarised): 16 s on 16 vCPUs (AMD EPYC).", "r²SCAN+SOC single point with density of states (8 atoms, 128 k-points, 1,024-point k-mesh for the density of states): 42 s on 16 vCPUs (AMD EPYC).", "Together these used 2.8 vCPU-hours."]}}